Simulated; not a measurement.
{"formula": "C18H14Br4N2O6", "space_group": "P-1", "property": "effective masses", "method": {"name": "r²SCAN+rVV10 without spin–orbit coupling or phonons, as the bare bands' conductivity masses, averaged over each edge's carriers at 300 K", "program": "The DFT code and BoltzTraP2 26.3.1"}, "notes": ["A carrier's mass is the harmonic mean over directions.", "The distance to the next band is the least at one k-point, among the states within 0.1 eV of the edge.", "A density-of-states mass gives the effective density of states at 300 K, and can lie under the conductivity mass where a band isn't parabolic.", "Values are capped at 50 mₑ. A heavier mass is only rough, and the interpolation's noise can make it far too light.", "Coordinates of k are in the reciprocal axes of the conventional cell.", "The remaining notes are on the crystal's structure and ground state.", "In a crystal of molecules, the gap in r²SCAN+rVV10 was typically 35 to 45% narrower than by G₀W₀ in our tests."], "structure": {"cell": {"a": 6.375, "b": 9.093, "c": 9.663, "alpha": 65.5, "beta": 88.25, "gamma": 75.61}, "sites": [["C", "2i", 0.0772, 0.1373, 0.4786], ["C", "2i", 0.0835, 0.4834, 0.9497], ["C", "2i", 0.0914, 0.8962, 0.428], ["C", "2i", 0.1263, 0.3358, 0.9287], ["C", "2i", 0.1686, 0.034, 0.4072], ["C", "2i", 0.1914, 0.7853, 0.3486], ["C", "2i", 0.2041, 0.5987, 0.8724], ["C", "2i", 0.281, 0.3086, 0.8331], ["C", "2i", 0.3542, 0.566, 0.7764], ["H", "2i", 0.0405, 0.2409, 0.9846], ["H", "2i", 0.1121, 1.005, 0.8676], ["H", "2i", 0.1861, 0.7145, 0.8845], ["H", "2i", 0.2291, 0.883, 0.0271], ["H", "2i", 0.3215, 0.1957, 0.8144], ["H", "2i", 0.448, 0.652, 0.7106], ["H", "2i", 0.5035, 0.4013, 0.6819], ["O", "2i", 0.1204, 0.8323, 0.2134], ["O", "2i", 0.2446, 0.9161, 0.9185], ["O", "2i", 0.3386, 0.6571, 0.4245], ["N", "2i", 0.3889, 0.4237, 0.7588], ["Br", "2i", 0.1754, 0.3265, 0.4524], ["Br", "2i", 0.3988, 0.0738, 0.2801]], "relaxed_in": "r²SCAN+rVV10", "starting_structure": "a measured one from the Crystallography Open Database"}, "values": {"electron_mass_mₑ": 47, "electron_masses_by_direction_mₑ": {"at 5° from a": 29, "at 6° from c": 42, "at 4° from the normal to the ac plane": "over 50"}, "electron_density_of_states_mass_mₑ": 14, "effective_density_of_conduction_states_at_300_K_per_cm3": 1.3e+21, "conduction_bottom_at": "zone-boundary point k = (0.5, 0, 0)", "distance_to_the_next_conduction_band_eV": 1.26, "hole_mass_mₑ": 5.5, "hole_masses_by_direction_mₑ": {"at 23° from a": 2.7, "at 3° from [1−11]": 6.0, "at 13° from [011]": "over 50"}, "hole_density_of_states_mass_mₑ": 5.3, "effective_density_of_valence_states_at_300_K_per_cm3": 3.1e+20, "valence_top_at": "zone-boundary point k = (0, 0.5, 0)", "distance_to_the_next_valence_band_eV": 0.02}, "ground_state": {"method": "r²SCAN+rVV10", "program": "dft", "energy_above_hull_meV_per_atom": 252, "magnetic_order": "none"}, "notes_on_the_results": {"notes": ["Electrons, whose edge lies at the zone-boundary point k = (0.5, 0, 0): 29.3 mₑ at 5° from a, 41.5 at 6° from c and 200 at 4° from the normal to the ac plane, with a harmonic mean of 47.5. Their density-of-states mass, with all bands and valleys, is 13.7 mₑ. At the edge's own wavevector, the next band lies 1.35 eV higher. Among the states within 0.1 eV of the edge, that vertical distance falls to about 1.26 eV.", "Holes, whose edge lies at the zone-boundary point k = (0, 0.5, 0): 2.74 mₑ at 23° from a, 5.97 at 3° from [1−11] and 60 at 13° from [011], with a harmonic mean of 5.47. Their density-of-states mass, with all bands and valleys, is 5.31 mₑ. At the edge's own wavevector, the next band lies 0.10 eV lower. Among the states within 0.1 eV of the edge, that vertical distance falls to about 0.02 eV."], "on_the_method": {"known_error": "We have no test on crystals of molecules or on bands as narrow as its electrons' and holes', whose masses depend strongly on the functional, and whose real carriers often hop as small polarons."}}, "run_times": {"this_property": ["r²SCAN+rVV10 single point with band energies, 4 runs (44 atoms, 24 k-points): from 18 s (bands at 71 k-points) to 44 s (bands at 320 k-points) on 16 vCPUs (AMD EPYC), summing to 2.0 min.", "BoltzTraP2, band interpolation and Boltzmann transport (44 atoms, 3 bands, 227 irreducible k-points): 3 s on 4 vCPUs (AMD EPYC).", "Together these used 32 vCPU-minutes."]}}